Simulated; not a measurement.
{"reaction": "[Co(H₃SiO₄)(H₂O)₅]⁺ + H₃SiO₄⁻ ⇌ [Co(H₃SiO₄)₂(H₂O)₄] + H₂O", "what": "Binding of H₃SiO₄⁻, to give Co(II) with 2 × silicate, at a net charge of 0", "ligand": {"name": "silicate", "as_a_neutral_molecule": "H₄SiO₄", "SMILES_without_its_movable_protons,_and_with_its_donors_numbered": "[O-:1][Si]([O-:2])([O-:3])[O-:4]"}, "about": "An equilibrium in water at 25 °C and infinite dilution, of the sort that decides what wet etches, cleans and polishes dissolve and keep in solution. A complex here has one central atom, and is given in its lowest form found, with whatever number of bound waters that has. Ions and ligands are crossed to fill series, so many of these species would really precipitate, polymerise or react further, or form too slowly to be seen, and none of that is considered.", "series": ["Binding of H₃SiO₄⁻, to give M(II) with 2 × silicate, at a net charge of 0", "Binding of L, with a charge of −1, to give Co(II) with 2 × L, at a net charge of 0", "Binding of H₃SiO₄⁻, to give Co(II) with n × silicate, at a net charge of +2 − n"], "method": {"solvent": "There are two models of the water, both inside a continuum. The fuller one gives each solute 12 explicit outer waters, beyond any that are bound to its centre. The other has no outer waters. The continuum has no hydrogen bonds, and hydrates small or highly charged ions too weakly, so without outer waters a reaction that neutralises charge is often too favourable by many powers of ten.", "structures": "The learned potential OrbMol-v2, with a cheap continuum and corrections from DFT, searched the number of bound waters, the donors, the protons' places, the shape and the conformation. The lowest forms were then relaxed in B3LYP-D4 by PySCF, in C-PCM water with SMD's radii, with def2-SVP on H to F, def2-TZVP on heavier atoms (less the main groups' f functions), and diffuse functions on N, chalcogens and halogens. They were ranked by their free energy in ωB97M-V, the main method, less 8 kJ/mol for each bound water, which is our estimate of its gain from outer waters. The lowest was given outer waters, as were any close second and any likely form with one or two more bound waters, which may last only among outer ones. The lowest of those was then taken, by that method and the potential's vibrations, or by DFT's own where those were in doubt. It's used in every method. The model with no outer waters uses the form from which that cluster was begun, which needn't be its own lowest. Except under its clusters, a species is described below as it is with no outer waters.", "outer_waters": "The learned potential searched about 250 arrangements of the outer waters on that form, and B3LYP-D4 relaxed the whole of the likeliest cluster in which the solute keeps its protons and ligands. Its vibrations are from one-sided differences of DFT's forces, less the potential's estimate of their anharmonic error. A solute X has the chemical potential of X(H₂O)₁₂, less that of (H₂O)₁₂ at a twelfth of the liquid's concentration. One minimum so stands for the liquid's many arrangements. Bound waters may come off as it relaxes, which leaves more than 12 outer ones, and those further ones are subtracted at water's own chemical potential. The solute's conformation isn't searched again among the waters, so it may keep an inner hydrogen bond that they would really open. A free ligand, or an ion with only water's ligands, usually has the mean of two or three independent searches. Any CCSD(T) value with outer waters is ωB97M-V's, plus what CCSD(T) changes in the reaction without them, in which each proton is for this counted as H₃O⁺ less H₂O. There is none if a species has another form among the waters.", "free_energies": "All methods share the terms for nuclear motion: a rigid rotor with B3LYP-D4's unscaled harmonic vibrations, from differences of its forces, with Grimme's free-rotor entropy for modes under about 100 cm⁻¹. Small imaginary wavenumbers, which waters' nearly free turns often give, count as real. The terms include the spin's multiplicity and the symmetry number, which for a complex and its clusters is that of its donors on the nearest ideal polyhedron, halved if it's chiral and its ligand isn't. A linear complex has the whole molecule's, if that is larger. Other forms, conformers and orbital degeneracy aren't counted. Solutes are at 1 mol/L, and water is the pure liquid.", "energies": "Final energies are single points by PySCF, in the def2-TZVPD basis with density fitting, in SMD's continuum of water at 25 °C, with SMD18's radii for Br and I and at least 2 Å for each metal. Elements past Kr have def2's scalar-relativistic core potentials, and there is no other relativity, no spin–orbit coupling and no counterpoise correction. The second continuum is C-PCM, with 1.2 times the van der Waals radii (1.32 Å for H, and at least 2.4 Å for metals) and no surface tensions. The values in a vacuum are on the same structures. There most ions with two or more negative charges don't bind their last electrons, which only the basis holds in. Open shells are unrestricted. Several fillings of the centre's open shell were tried where its levels lie close.", "water": "With outer waters, a water molecule's chemical potential is the step from (H₂O)₁₂ to (H₂O)₁₃, by the means of about 16 searches of each. Without them, it's that of one molecule in the continuum, at 55.34 mol/L.", "properties": "Charges, spins and Wiberg's bond orders are of ωB97M-V's orbitals in SMD, in intrinsic atomic orbitals that are built on the free atoms' Hartree–Fock orbitals. The frontier levels are that calculation's too, where the lowest empty one is often a diffuse state, and the dipole is about the centre of mass.", "tests": "Of 464 species that were searched again with twice the starts, 13 came out over 14 kJ/mol lower with outer waters, which is 2.5 powers of ten in a constant, and 13 as much higher. The largest fall was 25 kJ/mol. Of 925 searches of outer waters on ions that had several, 1 ended over 25 kJ/mol above their middle one, or the lower of two. Such a stray is left out, but wouldn't be noticed in a complex with a ligand, which nearly always has only one. In 189 reactions with no outer waters, ωB97M-V/def2-QZVPPD was 2.9 kJ/mol from the main method on average (4.2% of their free energies' mean size). In 189 reactions with no outer waters, ωB97M-V by Psi4 was 0.9 kJ/mol from the main method on average (1.3% of their free energies' mean size).", "runs": "The runs below include those on rival forms, whose warnings needn't apply to the forms that are used."}, "results": [{"model": "with 12 outer waters", "equation": "[Co(H₃SiO₄)(H₂O)₅]⁺ + H₃SiO₄⁻ ⇌ [Co(H₃SiO₄)₂(H₂O)₄] + H₂O", "known_error": "Against 553 binding constants that were measured, or follow from measured constants, ωB97M-V's values with 12 outer waters were 2.5 powers of ten off on average (50% of their mean size), with a mean error of +1.8. The other methods' average misses were: PBE0-D3(BJ) 3.3, r²SCAN-D4 2.9, CCSD(T) 2.5 (on 131). Between like-charged cases that differ only in the ion or the ligand, the 2741 changes were off by 67% of their measured mean size, and 92% of the 1754 of a power of ten or more had the right sign. Within one oxidation state, the 2708 changes were off by 67% of their measured mean size, and 92% of the 1736 of a power of ten or more had the right sign. The check of ωB97M-V, whose marks were 2 powers of ten, 50% and 85%, was missed. For the 270 with a ligand that we class, like this one, as binding by one donor, the mean error was +0.3, with a standard deviation of 1.9. For the 47 with this case's charges, the mean error was +0.0, with a standard deviation of 2.1. For the 52 with this ion, the mean error was +2.8, with a standard deviation of 2.4. For the 5 with this ligand, the mean error was −0.6, with a standard deviation of 1.7.", "scatter": "Independent searches of one solute's outer waters scatter by about 6 kJ/mol, which here is a standard deviation of about 1.5 in the value.", "log₁₀ K of binding": {"ωB97M-V": 5.2, "PBE0-D3(BJ)": 4.6, "r²SCAN-D4": 4.6}, "agreement": "The 3 methods agree in sign, and span 0.6, or 12% of ωB97M-V's value. They share the structures and the model of the water, whose errors aren't in that spread."}, {"model": "with no outer waters", "equation": "[Co(H₃SiO₄)(H₂O)₅]⁺ + H₃SiO₄⁻ ⇌ [Co(H₃SiO₄)₂(H₂O)₄] + H₂O", "known_error": "Against 553 binding constants that were measured, or follow from measured constants, ωB97M-V's values with no outer waters were 9.3 powers of ten off on average (185% of their mean size), with a mean error of +9.3. The other methods' average misses were: PBE0-D3(BJ) 10.0, r²SCAN-D4 10.1, LC-ωPBE-D3(BJ) 10.4, CCSD(T) 9.1 (on 188). Between like-charged cases that differ only in the ion or the ligand, the 2741 changes were off by 121% of their measured mean size, and 93% of the 1754 of a power of ten or more had the right sign. Within one oxidation state, the 2708 changes were off by 120% of their measured mean size, and 93% of the 1736 of a power of ten or more had the right sign. The check of ωB97M-V, whose marks were 2 powers of ten, 50% and 85%, was missed. For the 270 with a ligand that we class, like this one, as binding by one donor, the mean error was +6.9, with a standard deviation of 5.1. For the 47 with this case's charges, the mean error was +7.4, with a standard deviation of 4.2. For the 52 with this ion, the mean error was +7.8, with a standard deviation of 5.1. For the 5 with this ligand, the mean error was +8.7, with a standard deviation of 4.0.", "log₁₀ K of binding": {"ωB97M-V": 8.3, "PBE0-D3(BJ)": 8.3, "r²SCAN-D4": 8.9, "LC-ωPBE-D3(BJ)": 8.6}, "agreement": "The 4 methods agree in sign, and span 0.6, or 7% of ωB97M-V's value. They share the structures and the model of the water, whose errors aren't in that spread.", "in_another_continuum": {"ωB97M-V in C-PCM": 12.1}}], "free_energy's_parts_kJ_per_mol": {"ωB97M-V energy in a vacuum": -496.4, "ωB97M-V SMD solvation": 421.0, "B3LYP-D4 nuclear motion, with spin and symmetry": 28.3, "total with no outer waters": -47.1, "ωB97M-V change to the model with outer waters": 17.3, "total with 12 outer waters": -29.9}, "species": [{"species": "[Co(H₃SiO₄)(H₂O)₅]⁺", "spin": "quartet", "spins_tried": ["quartet"], "ωB97M-V_⟨S²⟩": 3.754, "coordination_number": 6, "shape": "octahedral", "opposite_each_other": ["H₂O and H₂O", "H₂O and H₂O", "H₂O and O of H₃SiO₄"], "bonds_to_the_centre": [{"donor": "O of H₃SiO₄", "B3LYP-D4_lengths_Å": [2.004], "ωB97M-V_bond_orders": [0.25]}, {"donor": "H₂O", "B3LYP-D4_lengths_Å": [2.142, 2.159, 2.16, 2.166, 2.166], "ωB97M-V_bond_orders": [0.15, 0.14, 0.14, 0.15, 0.15]}], "ωB97M-V_charges_e": {"Co": 1.42, "H₃SiO₄": -0.74, "H₂O, on average": 0.06}, "ωB97M-V_spin_on_the_centre": 2.79, "the_ligands'_movable_protons_are_on": {"O": 3}, "most_positive_proton": {"on": "O", "ωB97M-V_charge_e": 0.434, "B3LYP-D4_bond_length_Å": 0.971}, "ωB97M-V_levels_eV": {"highest filled": -9.91, "lowest empty": 0.399}, "ωB97M-V_dipole_D": 11.09, "ωB97M-V_SMD_solvation_energy_kJ_per_mol": -349.7, "B3LYP-D4_zero_point_energy_kJ_per_mol": 448.2, "symmetry_number": 4, "searched": {"relaxations by the learned potential": 880, "constitutions ranked by DFT": 64, "forms that DFT began to relax": 19}, "other_forms": [{"form": "[Co(H₃SiO₄)(H₂O)₄]⁺", "spin": "quartet", "shape": "trigonal bipyramidal", "donors": {"O of H₃SiO₄": 1, "H₂O": 4}, "the_ligands'_movable_protons_are_on": {"O": 3}, "free_energy_above_it_with_no_outer_waters_kJ_per_mol": {"ωB97M-V": 16.1, "PBE0-D3(BJ)": 12.0, "r²SCAN-D4": 18.2, "LC-ωPBE-D3(BJ)": 10.9}}], "its_clusters_with_outer_waters": [{"hydrogen_bonds_given_to_the_outer_waters": 10, "hydrogen_bonds_taken_from_them": 5, "ωB97M-V_charge_on_them_e": 0.38, "B3LYP-D4_bonds_to_the_centre_Å": {"O of H₃SiO₄": [2.032], "H₂O": [2.14, 2.144, 2.153, 2.195, 2.199]}, "ωB97M-V_chemical_potential_less_that_with_no_outer_waters_kJ_per_mol": -19.8}]}, {"species": "H₃SiO₄⁻", "spin": "singlet", "the_ligands'_movable_protons_are_on": {"O": 3}, "most_positive_proton": {"on": "O", "ωB97M-V_charge_e": 0.409, "B3LYP-D4_bond_length_Å": 0.968}, "ωB97M-V_most_negative_donor's_charge_e": -1.24, "ωB97M-V_levels_eV": {"highest filled": -9.673, "lowest empty": 0.75}, "ωB97M-V_dipole_D": 2.56, "ωB97M-V_SMD_solvation_energy_kJ_per_mol": -328.1, "B3LYP-D4_zero_point_energy_kJ_per_mol": 118.1, "symmetry_number": 3, "searched": {"relaxations by the learned potential": 176, "constitutions ranked by DFT": 1, "forms that DFT began to relax": 5}, "its_clusters_with_outer_waters": [{"hydrogen_bonds_given_to_the_outer_waters": 3, "hydrogen_bonds_taken_from_them": 6, "ωB97M-V_charge_on_them_e": -0.26, "ωB97M-V_chemical_potential_less_that_with_no_outer_waters_kJ_per_mol": -28.3}, {"hydrogen_bonds_given_to_the_outer_waters": 3, "hydrogen_bonds_taken_from_them": 6, "ωB97M-V_charge_on_them_e": -0.26, "ωB97M-V_chemical_potential_less_that_with_no_outer_waters_kJ_per_mol": -24.0}, {"hydrogen_bonds_given_to_the_outer_waters": 3, "hydrogen_bonds_taken_from_them": 6, "ωB97M-V_charge_on_them_e": -0.25, "ωB97M-V_chemical_potential_less_that_with_no_outer_waters_kJ_per_mol": -29.5}]}, {"species": "[Co(H₃SiO₄)₂(H₂O)₄]", "spin": "quartet", "spins_tried": ["quartet"], "ωB97M-V_⟨S²⟩": 3.755, "coordination_number": 6, "shape": "octahedral", "opposite_each_other": ["H₂O and H₂O", "H₂O and O of H₃SiO₄", "H₂O and O of H₃SiO₄"], "bonds_to_the_centre": [{"donor": "O of H₃SiO₄", "B3LYP-D4_lengths_Å": [2.029, 2.067], "ωB97M-V_bond_orders": [0.23, 0.2]}, {"donor": "H₂O", "B3LYP-D4_lengths_Å": [2.163, 2.182, 2.184, 2.218], "ωB97M-V_bond_orders": [0.15, 0.14, 0.13, 0.13]}], "ωB97M-V_charges_e": {"Co": 1.42, "H₃SiO₄, on average": -0.81, "H₂O, on average": 0.05}, "ωB97M-V_spin_on_the_centre": 2.79, "the_ligands'_movable_protons_are_on": {"O": 6}, "most_positive_proton": {"on": "O", "ωB97M-V_charge_e": 0.429, "B3LYP-D4_bond_length_Å": 0.971}, "ωB97M-V_levels_eV": {"highest filled": -9.441, "lowest empty": 0.449}, "ωB97M-V_dipole_D": 14.62, "ωB97M-V_SMD_solvation_energy_kJ_per_mol": -226.1, "B3LYP-D4_zero_point_energy_kJ_per_mol": 512.4, "symmetry_number": 2, "searched": {"relaxations by the learned potential": 1232, "constitutions ranked by DFT": 105, "forms that DFT began to relax": 20}, "other_forms": [{"form": "[Co(H₃SiO₄)₂(H₂O)₃]", "spin": "quartet", "shape": "trigonal bipyramidal", "donors": {"O of H₃SiO₄": 2, "H₂O": 3}, "the_ligands'_movable_protons_are_on": {"O": 6}, "free_energy_above_it_with_no_outer_waters_kJ_per_mol": {"ωB97M-V": 4.3, "PBE0-D3(BJ)": -4.1, "r²SCAN-D4": 2.6, "LC-ωPBE-D3(BJ)": -3.5}}, {"form": "[Co(H₃SiO₄)₂(H₂O)₂]", "spin": "quartet", "shape": "tetrahedral", "donors": {"O of H₃SiO₄": 2, "H₂O": 2}, "the_ligands'_movable_protons_are_on": {"O": 6}, "free_energy_above_it_with_no_outer_waters_kJ_per_mol": {"ωB97M-V": 7.0, "PBE0-D3(BJ)": -5.2, "r²SCAN-D4": 6.9, "LC-ωPBE-D3(BJ)": -7.1}}], "B3LYP-D4_harmonic_wavenumbers_cm⁻¹": "32 64 73 78 95 101 110 110 121 124 142 147 148 157 171 172 185 186 197 212 213 237 255 255 274 292 302 314 318 330 334 340 366 381 386 398 402 406 414 442 460 509 514 530 542 613 732 741 772 776 802 804 812 819 834 872 894 905 916 1010 1019 1075 1145 1580 1582 1583 1606 3356 3430 3539 3570 3755 3756 3800 3804 3808 3814 3818 3821 3831 3832", "B3LYP-D4_atoms_Å": "Co 0.000 0.000 0.000; O 0.771 -1.275 -1.432; Si 0.611 -1.113 -3.005; O -0.821 -1.692 -3.579; O 1.709 -1.926 -3.934; O 0.749 0.517 -3.337; O -1.236 -1.361 0.858; Si -1.708 -2.611 0.004; O -2.559 -2.020 -1.330; O -2.664 -3.717 0.768; O -0.456 -3.532 -0.549; O 1.686 -0.511 1.288; O 0.940 1.717 -0.919; O -1.738 0.641 -1.221; O -0.458 1.432 1.584; H -1.510 -1.817 -2.892; H 2.636 -1.656 -3.865; H 0.708 0.826 -4.254; H -3.278 -2.563 -1.686; H -3.457 -3.395 1.221; H 0.218 -2.903 -0.914; H 2.302 -1.113 0.840; H 2.230 0.240 1.575; H 1.850 1.880 -0.628; H 0.998 1.482 -1.876; H -1.540 1.023 -2.090; H -2.273 -0.162 -1.393; H -0.987 2.187 1.279; H -0.989 1.023 2.287", "its_clusters_with_outer_waters": [{"hydrogen_bonds_given_to_the_outer_waters": 10, "hydrogen_bonds_taken_from_them": 7, "ωB97M-V_charge_on_them_e": 0.15, "B3LYP-D4_bonds_to_the_centre_Å": {"O of H₃SiO₄": [2.067, 2.095], "H₂O": [2.148, 2.187, 2.199, 2.215]}, "ωB97M-V_chemical_potential_less_that_with_no_outer_waters_kJ_per_mol": -38.8}], "the_first_cluster's_B3LYP-D4_atoms_Å": "Co 0.000 0.000 0.000; O 0.516 -1.340 -1.526; Si 0.365 -1.025 -3.087; O -1.218 -0.832 -3.557; O 0.892 -2.228 -4.062; O 1.170 0.394 -3.376; O -0.956 -1.428 1.149; Si -1.723 -2.655 0.446; O -2.939 -2.067 -0.508; O -2.411 -3.686 1.513; O -0.662 -3.511 -0.499; O 1.939 -0.222 0.896; O 0.724 1.751 -1.092; O -1.883 0.383 -1.101; O -0.496 1.500 1.529; H -1.687 -0.230 -2.943; H 1.758 -2.647 -3.818; H 1.091 0.802 -4.276; H -3.028 -2.442 -1.424; H -1.915 -3.899 2.346; H -0.129 -2.847 -1.018; H 2.433 -0.951 0.459; H 2.467 0.593 0.751; H 1.540 2.089 -0.659; H 0.981 1.431 -1.993; H -2.299 1.223 -0.843; H -2.493 -0.353 -0.853; H -0.973 2.225 1.062; H -1.134 1.098 2.173; O -2.097 -0.034 3.071; H -1.675 -0.267 3.912; H -1.720 -0.677 2.401; O -1.032 -4.139 3.814; H -0.598 -5.005 3.825; H -0.302 -3.485 3.664; O -1.521 3.191 -0.373; H -0.695 2.902 -0.823; H -1.510 4.159 -0.385; O 3.218 -3.357 -3.197; H 4.020 -2.969 -3.578; H 3.206 -3.056 -2.254; O 0.928 1.449 -5.856; H 1.762 1.801 -6.205; H 0.314 2.200 -5.888; O 1.616 -4.184 1.099; H 1.468 -3.563 1.847; H 0.795 -4.105 0.568; O 0.782 -2.301 3.016; H 1.217 -1.549 3.479; H 0.182 -1.894 2.334; O 2.008 -0.159 4.303; H 1.883 0.720 3.874; H 1.692 -0.041 5.211; O 1.652 2.281 2.981; H 0.813 2.076 2.493; H 1.450 3.040 3.548; O 2.803 -2.374 -0.659; H 1.947 -2.016 -1.031; H 2.510 -3.089 -0.045; O 2.873 2.359 0.538; H 3.773 2.704 0.448; H 2.586 2.542 1.464; O -2.957 -2.932 -3.063; H -2.346 -2.224 -3.376; H -3.780 -2.796 -3.557"}], "run_times": ["a search by a learned potential (OrbMol-v2, with a cheap continuum), with single points by B3LYP-D4 in C-PCM water in PySCF, 4 runs (24 to 29 atoms): 428 to 1,356 s each on 16 vCPUs (AMD EPYC, Intel Xeon).", "relaxation of the likeliest forms by B3LYP-D4 in C-PCM water, in PySCF, 6 runs (24 to 29 atoms): 244 to 3,868 s each on 16 vCPUs (AMD EPYC, Intel Xeon).", "a search by a learned potential (OrbMol-v2, with a cheap continuum), with single points and forces by B3LYP-D4 in C-PCM water in PySCF, 4 runs (24 to 29 atoms): 756 to 2,043 s each on 16 vCPUs (AMD EPYC).", "a search by a learned potential (OrbMol-v2, with a cheap continuum), with single points by B3LYP-D4 in C-PCM water in PySCF, 2 runs (3 to 8 atoms): 18 to 67 s each on 8 vCPUs (AMD EPYC).", "relaxation of the likeliest forms by B3LYP-D4 in C-PCM water, in PySCF, 2 runs (3 to 8 atoms): 17 to 177 s each on 4 vCPUs (AMD EPYC).", "vibrations by B3LYP-D4 in C-PCM water, in PySCF, 2 runs (3 to 8 atoms): 5 to 91 s each on 4 vCPUs (AMD EPYC).", "def2-TZVPD single points in PySCF, in four functionals in SMD water, and in ωB97M-V also in C-PCM and a vacuum, 9 runs (3 to 24 atoms): 11 to 1,760 s each on 4 vCPUs (AMD EPYC, Intel Xeon).", "vibrations by B3LYP-D4 in C-PCM water, in PySCF, 3 runs (21 to 24 atoms): 754 to 1,431 s each on 16 vCPUs (AMD EPYC).", "a search of outer waters by a learned potential (OrbMol-v2, with a cheap continuum), 5 runs (44 to 65 atoms): 609 to 1,235 s each on 32 vCPUs (AMD EPYC).", "relaxation with outer waters by B3LYP-D4 in C-PCM water, in PySCF, 2 runs (60 to 65 atoms): 1,592 to 3,121 s each on 32 vCPUs (AMD EPYC, Intel Xeon).", "vibrations with outer waters by B3LYP-D4 in C-PCM water, in PySCF, 15 runs (44 to 65 atoms): 1,371 to 3,970 s each on 32 vCPUs (AMD EPYC, Intel Xeon).", "def2-TZVPD single points in PySCF, in three functionals in SMD water, 2 runs (60 to 65 atoms): 1,259 to 2,083 s each on 32 vCPUs (AMD EPYC, Intel Xeon).", "relaxation with outer waters by B3LYP-D4 in C-PCM water, in PySCF, 3 runs (44 atoms): 348 to 768 s each on 16 vCPUs (AMD EPYC, Intel Xeon).", "def2-TZVPD single points in PySCF, in three functionals in SMD water, 3 runs (44 atoms): 546 to 598 s each on 16 vCPUs (AMD EPYC, Intel Xeon).", "def2-TZVPD single points in PySCF, in four functionals in SMD water, and in ωB97M-V also in C-PCM and a vacuum, 7 runs (23 to 29 atoms): 854 to 1,575 s each on 8 vCPUs (AMD EPYC, Intel Xeon).", "vibrations by B3LYP-D4 in C-PCM water, in PySCF, 2 runs (26 to 29 atoms): 1,094 to 1,101 s each on 32 vCPUs (AMD EPYC, Intel Xeon)."]}